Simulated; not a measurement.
{"formula": "Zr2AgN", "space_group": "Cmcm", "property": "electric field gradients and quadrupole couplings", "method": {"name": "r²SCAN", "program": "dft", "known_error": "In our tests on 74 crystals, 83 quadrupole couplings of various elements lay typically 10% from the measured ones, and within 25% four times in five, though small ones can be far off."}, "notes": ["The gradients are for atoms at rest. Vzz is the tensor's principal value of largest size. A coupling is the size of eQVzz/h, for the isotope's tabulated quadrupole moment Q (Stone, IAEA, INDC(NDS)-0833, 2021). A site's number counts its element's sites in the structure's order."], "caution": "Some of these results are doubtful; see the notes after them.", "values": {"sites": {"Zr1": {"Vzz_1e21_V_per_m2": 6.21, "asymmetry": 0.87, "isotope": "91Zr", "quadrupole_coupling_size_MHz": 26.4, "highest_NQR_line_MHz": 7.14}, "Zr2": {"Vzz_1e21_V_per_m2": -0.25, "asymmetry": 0.61, "isotope": "91Zr", "quadrupole_coupling_size_MHz": 1.06, "highest_NQR_line_MHz": 0.299}, "Ag": {"Vzz_1e21_V_per_m2": 9.19, "asymmetry": 0.04}, "N": {"Vzz_1e21_V_per_m2": -0.23, "asymmetry": 0.25, "Vzz_axis": "along b", "isotope": "14N", "quadrupole_coupling_size_MHz": 0.116, "highest_NQR_line_MHz": 0.094}}}, "structure": {"cell": {"a": 3.257, "b": 17.416, "c": 4.578}, "sites": [["Zr", "4c", 0, 0.1095, 0.25], ["Zr", "4c", 0, 0.2876, 0.25], ["Ag", "4c", 0, 0.4564, 0.25], ["N", "4c", 0, 0.6975, 0.25]], "relaxed_in": "r²SCAN", "starting_structure": "a calculated one from the Alexandria database"}, "ground_state": {"method": "r²SCAN", "program": "dft", "energy_above_hull_meV_per_atom": 0, "magnetic_order": "none"}, "notes_on_the_results": {"notes": ["By Löwdin's projections, N's p orbital along the axis of Vzz holds 1.40 electrons, and the two across it 1.40 each on average. These counts move charge from anions to cations, so they compare only between sites with like neighbours, and to about 0.03 electron. In our tests an imbalance of under 0.2 electron followed the gradient poorly.", "At Zr1, Zr2 and Ag, a coarser mesh of k-points may change the gradient by up to a quarter, or by 0.04 × 10²¹ V/m² where it is small.", "Where the asymmetry is near 1, Vzz's sign and axis say little."]}, "run_times": {"this_property": ["r²SCAN single point with electric field gradients, 2 runs (8 atoms): 15 s (1,440 k-points) and 19 s (3,000 k-points) on 16 vCPUs (AMD EPYC).", "r²SCAN single point (8 atoms, 630 k-points): 27 s on 4 vCPUs (AMD EPYC).", "Together these used 11 vCPU-minutes."]}}